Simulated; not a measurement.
{"formula": "Cs5IF4", "space_group": "C2/m", "property": "Bader charges", "method": {"name": "r²SCAN+rVV10, with Bader's analysis of the density", "program": "our DFT code", "known_error": "In our tests on over 100 crystals, our DFT code's and VASP's mean charges of an element differed by 0.01 e in the median, and by about 0.3 e at most, in perchlorates, where our DFT code's match a calculation with all the electrons."}, "notes": ["A Bader charge is not an oxidation state: in a salt it's usually smaller, and in an alloy it also counts how the atoms share the space.", "Our own script averages the atoms' charges, and gives any maximum of the density on a bond between two like atoms of a non-metal or metalloid to those atoms.", "The values leave out spin–orbit coupling.", "The remaining notes are on the crystal's structure and ground state.", "The gap of a halide in r²SCAN+rVV10 is typically 25 to 35% too narrow, by our tests.", "With spin–orbit coupling a gap in r²SCAN+rVV10 is usually too narrow, so it needn't be nearer the real one than the gap without."], "values": {"mean_charges_e": {"Cs": 0.87, "I": -0.8, "F": -0.89}, "mean_basin_volumes_Å3": {"Cs": 37.1, "I": 59.1, "F": 18.5}}, "structure": {"cell": {"a": 13.311, "b": 4.364, "c": 12.476, "beta": 117.7}, "sites": [["Cs", "2a", 0, 0, 0], ["Cs", "4i", 0.2041, 0, 0.8388], ["Cs", "4i", 0.3814, 0, 0.6668], ["I", "2c", 0, 0, 0.5], ["F", "4i", 0.1879, 0, 0.2357], ["F", "4i", 0.4074, 0, 0.0943]], "relaxed_in": "r²SCAN+rVV10", "starting_structure": "a calculated one from the Alexandria database"}, "ground_state": {"method": "r²SCAN+rVV10", "program": "our DFT code", "energy_above_hull_meV_per_atom": 60, "magnetic_order": "none"}, "run_times": {"this_property": ["Our DFT code, r²SCAN+rVV10 single point with Bader charges (10 atoms, 135 k-points): 15 s on 16 vCPUs (Intel Xeon)."]}}